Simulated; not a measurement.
{"formula": "Ca(OH)2", "space_group": "P-3m1", "property": "relaxed structure and ground state", "method": {"name": "PBEsol", "program": "dft", "in_general": "The crystal is relaxed with density functional theory in a plane-wave PAW code, using PBEsol, a GGA functional, with spin. DFT starts from a learned potential's guess (PET-MAD or PET-OMat) where that lies near the starting structure, and from the starting structure too where the guess goes far. A few collinear magnetic orders are tried wherever a moment survives, and the relaxation keeps the starting symmetry unless such an order lowers it. All this is at 0 K, for perfectly ordered crystals, without zero-point energy, spin–orbit coupling, a Hubbard U or long-range dispersion forces."}, "values": {"volume_Å3_per_atom": 10.47, "density_g_per_cm3": 2.35, "formation_energy_eV_per_atom": -1.95, "band_gap_eV": 4.19, "least_direct_gap_eV": 4.19, "magnetic_order": "none"}, "structure": {"cell": {"a": 3.561, "c": 4.766}, "sites": [["Ca", "1a", 0, 0, 0], ["O", "2d", "1/3", "2/3", 0.2389], ["H", "2d", "1/3", "2/3", 0.4434]], "relaxed_in": "PBEsol", "starting_structure": "a measured one from the Crystallography Open Database", "before_relaxation": {"space_group": "P-3m1", "cell": {"a": 3.589, "c": 4.911}, "sites": [["Ca", "1a", 0, 0, 0], ["O", "2d", "1/3", "2/3", 0.2341], ["H", "2d", "1/3", "2/3", 0.4285]]}}, "measured": ["Measured at an unlisted temperature: a = 3.589 Å and c = 4.911 Å (Acta Crystallographica B 49, 812, 1993; COD 1001769). The relaxed volume is 4.5% smaller. In the measured cell, the relaxed fractional coordinates put every atom within 0.08 Å of its measured place."], "notes_on_the_results": {"notes": ["Relaxed Ca(OH)₂: space group P-3m1, 5 atoms in the primitive cell, 10.47 Å³ per atom, 2.35 g/cm³", "Neighbours: Ca has 6 O at 2.35 Å [CaO₆ octahedron, angles 81 to 99°]. O has 1 H at 0.98 Å and 3 Ca at 2.35 Å. H has 1 O at 0.98 Å, and faces 3 O at 2.55 Å (O–H···O 126°). The shortest Ca–Ca distance is 3.56 Å.", "The strongest bonds, judged by their lengths, form layers, and the shortest contact between those is H–H at 2.13 Å. Between atoms other than H it is O–O at 3.23 Å.", "Formation energy: −1.950 eV per atom, from fcc Ca (space group Fm-3m), O₂ molecules and H₂ molecules.", "Magnetism: no moments survive from a start with parallel spins.", "Band gap (PBEsol): 4.19 eV, direct, at Γ."]}, "run_times": {"this_calculation": ["PBEsol single point (5 atoms, 240 k-points, spin-polarised): 2 s on 4 vCPUs (Intel Xeon).", "PBEsol relaxation, 2 runs (5 atoms): 3 s (864 k-points, 2 steps) and 5 s (240 k-points, 11 steps) on 4 vCPUs (Intel Xeon).", "PBEsol single point with band energies, 2 runs (5 atoms, 240 k-points): 1 s (bands at 3 k-points) and 2 s (bands at 131 k-points) on 4 vCPUs (Intel Xeon).", "Together these used 52 vCPU-seconds."]}}